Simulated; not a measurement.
{"formula": "La2FeC4", "space_group": "Ibam", "property": "Bader charges", "method": {"name": "r²SCAN, with Bader's analysis of the density", "program": "our DFT code", "known_error": "In our tests on over 100 crystals, our DFT code's and VASP's mean charges of an element differed by 0.01 e in the median, and by about 0.3 e at most, in perchlorates, where our DFT code's match a calculation with all the electrons."}, "notes": ["Sites are numbered by element in the order of the structure's list, and are given only where an element's atoms differ by 0.05 e or more.", "A Bader charge is not an oxidation state: in a salt it's usually smaller, and in an alloy it also counts how the atoms share the space.", "Our own script averages the atoms' charges, and gives any maximum of the density on a bond between two like atoms of a non-metal or metalloid to those atoms.", "Electrons between the atoms, as in an electride, count as an atom's unless the density has a maximum there.", "The remaining notes are on the crystal's structure and ground state.", "r²SCAN puts the magnetic metals Cr, Fe and Co too low in energy beside many of their compounds, so one that has been made can seem unstable, most of all where that element is among its competing phases.", "r²SCAN can give a metal moments that are too large, or that the real one lacks, and can choose the wrong order."], "values": {"mean_charges_e": {"La": 1.7, "Fe": 0.68, "C": -1.02}, "charges_of_unlike_sites_e": {"C1": -0.99, "C2": -1.05}, "mean_basin_volumes_Å3": {"La": 20.6, "Fe": 12.2, "C": 13.4}}, "structure": {"cell": {"a": 7.622, "b": 10.551, "c": 5.314}, "sites": [["La", "8j", 0.1677, 0.3554, 0], ["Fe", "4a", 0, 0, 0.25], ["C", "8j", 0.1624, 0.0795, 0], ["C", "8j", 0.1683, 0.6176, 0]], "relaxed_in": "r²SCAN", "starting_structure": "a calculated one, made by putting other elements into a structure from the Materials Project or the Crystallography Open Database and relaxing it with the learned potential PET-OMat"}, "ground_state": {"method": "r²SCAN", "program": "our DFT code", "energy_above_hull_meV_per_atom": 60, "magnetic_order": "antiferromagnetic"}, "run_times": {"this_property": ["Our DFT code, r²SCAN single point with Bader charges (14 atoms, 576 k-points, spin-polarised): 75 s on 16 vCPUs (AMD EPYC)."]}}